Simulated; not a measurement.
{"formula": "SnBiAs", "space_group": "C2/m", "property": "Bader charges", "method": {"name": "r²SCAN+rVV10, with Bader's analysis of the density", "program": "our DFT code", "known_error": "In our tests on over 100 crystals, our DFT code's and VASP's mean charges of an element differed by 0.01 e in the median, and by about 0.3 e at most, in perchlorates, where our DFT code's match a calculation with all the electrons."}, "notes": ["A Bader charge is not an oxidation state: in a salt it's usually smaller, and in an alloy it also counts how the atoms share the space.", "Our own script averages the atoms' charges, and gives any maximum of the density on a bond between two like atoms of a non-metal or metalloid to those atoms.", "Electrons between the atoms, as in an electride, count as an atom's unless the density has a maximum there.", "The values leave out spin–orbit coupling."], "structure": {"cell": {"a": 7.031, "b": 4.023, "c": 12.209, "beta": 85.85}, "sites": [["Sn", "4i", 0.1817, 0, 0.4014], ["Bi", "4i", 0.1522, 0, 0.0813], ["As", "4i", 0.5271, 0, 0.2905]], "relaxed_in": "r²SCAN+rVV10", "starting_structure": "a calculated one from the Alexandria database"}, "values": {"mean_charges_e": {"Sn": 0.5, "Bi": 0.15, "As": -0.65}, "mean_basin_volumes_Å3": {"Sn": 25.1, "Bi": 32.3, "As": 28.8}}, "ground_state": {"method": "r²SCAN+rVV10", "program": "our DFT code", "energy_above_hull_meV_per_atom": 95, "magnetic_order": "none"}, "run_times": {"this_property": ["Our DFT code, r²SCAN+rVV10 single point with Bader charges (6 atoms, 540 k-points): 21 s on 16 vCPUs (Intel Xeon)."]}}